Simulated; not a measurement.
{"formula": "Li2Cu2PaTe4", "space_group": "C2/m", "property": "Bader charges", "method": {"name": "r²SCAN+rVV10, with Bader's analysis of the density", "program": "our DFT code", "known_error": "In our tests on over 100 crystals, our DFT code's and VASP's mean charges of an element differed by 0.01 e in the median, and by about 0.3 e at most, in perchlorates, where our DFT code's match a calculation with all the electrons."}, "notes": ["Sites are numbered by element in the order of the structure's list, and are given only where an element's atoms differ by 0.05 e or more.", "A Bader charge is not an oxidation state: in a salt it's usually smaller, and in an alloy it also counts how the atoms share the space.", "Our own script averages the atoms' charges, and gives any maximum of the density on a bond between two like atoms of a non-metal or metalloid to those atoms.", "The values leave out spin–orbit coupling.", "The remaining notes are on the crystal's structure and ground state.", "Few compounds of Pa have been made, so a missing competing phase is likelier than usual.", "A partly filled 5f shell has several states in r²SCAN, and a calculation can end in one that is up to 0.1 eV per atom above the lowest, with another gap and another ranking of the magnetic orders.", "r²SCAN+rVV10 can choose the wrong magnetic order, or give one to a crystal that really has none."], "caution": "The crystal's structure or ground state is in some doubt; see the notes after the results.", "structure": {"cell": {"a": 15.442, "b": 4.07, "c": 8.438, "beta": 120.64}, "sites": [["Li", "4i", 0.1206, 0, 0.6889], ["Cu", "4i", 0.3154, 0, 0.012], ["Pa", "2a", 0, 0, 0], ["Te", "4i", 0.2289, 0, 0.2187], ["Te", "4i", 0.4943, 0, 0.7239]], "relaxed_in": "r²SCAN+rVV10", "starting_structure": "a calculated one from the Alexandria database"}, "values": {"mean_charges_e": {"Li": 0.9, "Cu": 0.07, "Pa": 1.76, "Te": -0.92}, "charges_of_unlike_sites_e": {"Te1": -0.81, "Te2": -1.04}, "mean_basin_volumes_Å3": {"Li": 4.2, "Cu": 15.2, "Pa": 22.5, "Te": 41.7}}, "ground_state": {"method": "r²SCAN+rVV10", "program": "our DFT code", "energy_above_hull_meV_per_atom": 50, "magnetic_order": "antiferromagnetic"}, "notes_on_the_results": {"notes": ["The remaining notes are on the crystal's structure and ground state.", "The ground state's moments on protactinium are the spins alone, without the orbital moments that spin–orbit coupling brings. The real moments on protactinium, and their order, may be quite different, or they may vanish.", "In r²SCAN+rVV10, a gap as narrow as this crystal's is often half the real one, or less."]}, "run_times": {"this_property": ["Our DFT code, r²SCAN+rVV10 single point with Bader charges (18 atoms, 216 k-points, spin-polarised): 2.0 min on 16 vCPUs (Intel Xeon)."]}}